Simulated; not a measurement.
{"formula": "ScZr2Co2", "space_group": "P4/mbm", "property": "magnetic moments under pressure", "method": {"name": "r²SCAN, from cells of slightly less and more volume with the shape and atoms relaxed, at 0 K", "program": "dft", "known_error": "In our tests of r²SCAN on three strongly magnetic metals, the net moment's fall with pressure was within 12% of the measured one in two of them, but three times too small in YFe₂, and in 29 crystals whose d ln m/d ln V was 1 or more, another meta-GGA found no magnetic order in half, and typically differed by a factor of two in the rest."}, "notes": ["The remaining notes are on the crystal's structure and ground state.", "r²SCAN puts the magnetic metals Cr, Fe and Co too low in energy beside many of their compounds, so one that has been made can seem unstable, most of all where that element is among its competing phases.", "r²SCAN can give a metal moments that are too large, or that the real one lacks, and can choose the wrong order."], "structure": {"cell": {"a": 7.36, "c": 3.277}, "sites": [["Sc", "2a", 0, 0, 0], ["Zr", "4h", 0.1617, 0.6617, 0.5], ["Co", "4g", 0.3687, 0.8687, 0]], "relaxed_in": "r²SCAN", "starting_structure": "a calculated one from the Alexandria database"}, "values": {"log_moment_slope_with_log_volume": 2.21, "hydrostatic_bulk_modulus_GPa": 108}, "ground_state": {"method": "r²SCAN", "program": "dft", "energy_above_hull_meV_per_atom": 128, "magnetic_order": "antiferromagnetic"}, "notes_on_the_results": {"notes": ["With 2% less and more volume (steps of 0.02 in ln V), and the shape and atoms relaxed, in the same magnetic order, the pressure changes by +2.24 and −2.07 GPa, which is a bulk modulus of 108 GPa. Each 1% of volume changes a by 0.30% and c by 0.39%.", "The integral of the spin density's size, which is 0.77 μB per atom, changes by −4.55% when squeezed and by +4.28% when stretched, so d ln m/d ln V is 2.21."]}, "run_times": {"this_property": ["r²SCAN relaxation in a fixed cell, 5 runs (10 atoms, 500 k-points, spin-polarised): from 12 s (1 step) to 56 s (3 steps) on 16 vCPUs, summing to 3.4 min."]}}